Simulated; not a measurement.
{"material": "amorphous Ge₂₈Sb₅Se₄₃Te₂₄", "nominal_atomic_percent": {"Ge": 28.0, "Sb": 5.0, "Se": 43.0, "Te": 24.0}, "how_its_cells_were_made": "A learned potential (a NEP) cooled 6 melts of about 100 atoms (starting temperature 1200 K) at 0.7 K/ps, under 0.3 GPa, and another, PET-MAD, annealed them. VASP, in r²SCAN+rVV10 without spin, then relaxed each glass's atoms and volume at 0 K. The melts were cooled under a load, which was chosen to bring six trial glasses near their measured densities. So fast a quench leaves more disorder than a real glass has, and the composition may really crystallise or unmix.", "cell": "Number 4 of 6. One cell's values scatter about the glass's.", "atoms_in_the_cell": {"Ge": 28, "Sb": 6, "Se": 43, "Te": 24}, "structure": {"method": "A learned potential's quench, last relaxed in r²SCAN+rVV10 by our DFT code.", "cubic_cell_side_angstrom": 14.731, "positions_angstrom": {"Ge": [[12.21, 12.58, 9.51], [5.1, 7.92, 13.9], [9.56, 1.51, 2.69], [8.06, 8.4, 1.13], [9.16, 4.64, 9.26], [10.5, 10.7, 6.22], [7.63, 10.0, 4.53], [13.9, 6.33, 12.46], [14.23, 2.78, 12.66], [10.98, 0.09, 5.96], [7.06, 9.87, 7.03], [2.1, 8.18, 13.02], [3.12, 2.36, 12.01], [5.87, 14.55, 12.23], [2.56, 13.94, 13.78], [0.53, 6.73, 6.78], [0.89, 7.7, 9.68], [11.1, 9.01, 3.1], [12.44, 5.68, 9.51], [3.29, 1.98, 4.6], [13.14, 0.4, 11.06], [5.37, 6.6, 9.25], [5.09, 10.22, 11.36], [5.36, 12.8, 8.8], [3.73, 1.61, 8.16], [8.97, 2.29, 6.42], [0.78, 11.96, 1.3], [14.24, 4.97, 4.5]], "Sb": [[1.44, 12.32, 7.81], [2.85, 5.26, 2.0], [4.65, 0.8, 1.28], [2.38, 13.52, 4.03], [12.49, 11.7, 2.83], [7.99, 3.0, 12.18]], "Se": [[11.88, 10.38, 9.83], [3.39, 9.48, 14.5], [2.46, 7.56, 7.88], [8.34, 2.94, 4.2], [14.13, 10.08, 1.64], [0.31, 4.38, 6.7], [14.35, 13.64, 2.49], [5.96, 10.65, 3.0], [10.5, 6.09, 8.02], [14.34, 13.23, 10.35], [0.92, 12.23, 13.67], [2.98, 11.86, 2.11], [2.41, 0.16, 11.59], [6.75, 8.81, 12.52], [1.59, 3.58, 13.37], [5.55, 9.08, 9.15], [13.66, 7.8, 8.26], [0.25, 7.42, 14.26], [5.72, 0.41, 8.66], [11.69, 8.81, 5.5], [5.94, 11.99, 6.67], [3.37, 3.31, 9.84], [7.57, 3.49, 7.87], [4.39, 3.13, 6.51], [12.89, 4.48, 13.58], [14.12, 2.42, 10.31], [11.01, 14.56, 10.15], [13.31, 0.72, 13.41], [2.03, 0.68, 0.85], [3.73, 6.5, 12.55], [6.15, 6.89, 1.01], [4.83, 14.68, 4.08], [11.37, 0.19, 3.59], [4.82, 13.17, 14.06], [8.76, 8.03, 3.47], [9.19, 10.24, 8.15], [0.88, 5.66, 10.88], [9.32, 11.71, 4.43], [8.69, 14.65, 6.52], [3.26, 12.07, 9.61], [1.31, 9.49, 11.15], [0.16, 7.31, 4.5], [12.15, 7.42, 11.38]], "Te": [[8.51, 4.17, 0.01], [12.36, 12.67, 6.73], [11.12, 12.91, 0.67], [0.55, 3.7, 2.52], [4.83, 3.35, 2.76], [10.74, 2.84, 0.81], [2.38, 11.13, 5.49], [8.4, 0.12, 13.5], [11.92, 6.61, 2.15], [11.69, 4.85, 4.27], [10.58, 3.25, 10.91], [3.34, 6.71, 4.41], [1.61, 0.39, 7.2], [7.63, 5.92, 10.92], [6.96, 12.18, 10.78], [7.75, 14.72, 1.49], [6.03, 5.85, 4.62], [9.52, 10.24, 12.9], [11.54, 2.46, 6.93], [6.84, 7.06, 6.91], [5.14, 2.63, 13.58], [11.93, 11.54, 13.18], [10.03, 7.85, 14.24], [7.55, 10.93, 0.97]]}}, "density": {"method": "The volume that VASP's r²SCAN+rVV10 gave after the learned potential's quench.", "known_error": "It was about 4% under the measured density in 32 chalcogenide glasses and films.", "g_per_cm3": 4.79}, "thermal_conductivity": {"method": "Calculated by the harmonic theory of Allen and Feldman, in r²SCAN+rVV10 without spin, by our plane-wave PAW DFT code. That relaxed the cell's atoms again at its volume, to 0.003 eV/Å, and found its force constants by perturbation theory, at 300 eV and Γ. They were interpolated to 4×4×4 wavevectors, with the long-ranged forces of the Born charges. A mode's diffusivity sums its couplings to the others by the heat flux, and we gave that sum's delta function a Gaussian's standard deviation of 0.35 meV, which is four spacings of the lower half of the modes. The modes have Bose–Einstein statistics, and the structure is frozen at every temperature. Anharmonicity, the long free paths of sound waves, any electrons' heat and a film's interfaces are left out.", "known_error": "It usually reads low, and it failed its check on changes. For about 35 chalcogenide glasses and films at room temperature, it gave a median of about 0.75 of the measured value, and 0.6 to 1.15 for eight in ten. Most bulk selenides read about 0.7, as did Ge₂Sb₂Te₅, the best-measured film, while one laboratory's films and two Te-rich glasses mostly read high. It followed the changes among bulk Ge–Ga–Se glasses, but among like tellurides it did worse than assuming none. Other temperatures are unchecked, and many such glasses soften or crystallise below 600 K.", "at_300_k_w_per_m_k": 0.138, "along_x_y_and_z_at_300_k_w_per_m_k": [0.139, 0.114, 0.162], "by_temperature_w_per_m_k": {"100 K": 0.127, "150 K": 0.133, "200 K": 0.136, "250 K": 0.137, "300 K": 0.138, "400 K": 0.139, "500 K": 0.139, "600 K": 0.139}}, "dielectric_response": {"method": "Perturbation theory in r²SCAN+rVV10 by our DFT code, on one shifted k-point, with the ions' part from the harmonic modes at Γ. One soft mode can dominate that part in a cell.", "known_error": "These weren't checked against measurements, and defect levels in a quenched cell's gap can inflate them. In 99 chalcogenide cells the electronic constant was a median 6% above that of a method in VASP, and the static one 9%. In this cell, the program warned that the k-points may be too few for this response.", "electronic_dielectric_constant": 9.48, "static_dielectric_constant": 17.6, "mean_born_charges_e": {"Ge": 2.34, "Sb": 3.02, "Se": -1.54, "Te": -0.73}}, "run_times": ["r²SCAN+rVV10 relaxation, perturbation theory with a field and Allen–Feldman sums in our DFT code (101 atoms): 3,006 s on 16 vCPUs (AMD EPYC)."]}